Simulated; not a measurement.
{"formula": "CaY2O4", "space_group": "Fd-3m", "property": "effective masses", "method": {"name": "r²SCAN without spin–orbit coupling or phonons, as the bare bands' conductivity masses, averaged over each edge's carriers at 300 K", "program": "The DFT code and BoltzTraP2 26.3.1", "known_error": "In our tests against HSE06 with spin–orbit coupling, r²SCAN's mean masses were 8% off for the electrons of 12 semiconductors and 13% off for the holes of nine, which were mostly too light."}, "notes": ["The distance to the next band is the least at one k-point, among the states within 0.1 eV of the edge.", "The remaining notes are on the crystal's structure and ground state.", "The gap in r²SCAN is typically 20 to 30% too narrow, by our tests."], "structure": {"origin_choice": 2, "cell": {"a": 9.6}, "sites": [["Ca", "8a", 0.125, 0.125, 0.125], ["Y", "16d", 0.5, 0.5, 0.5], ["O", "32e", 0.263, 0.263, 0.263]], "relaxed_in": "r²SCAN", "starting_structure": "a calculated one from the Materials Project"}, "values": {"electron_mass_mₑ": 0.73, "electron_density_of_states_mass_mₑ": 1.2, "effective_density_of_conduction_states_at_300_K_per_cm3": 3.3e+19, "conduction_bottom_at": "Γ", "distance_to_the_next_conduction_band_eV": 0.0, "hole_mass_mₑ": 2.0, "hole_density_of_states_mass_mₑ": 8.5, "effective_density_of_valence_states_at_300_K_per_cm3": 6.2e+20, "valence_top_at": "X", "distance_to_the_next_valence_band_eV": 0.0}, "ground_state": {"method": "r²SCAN", "program": "dft", "energy_above_hull_meV_per_atom": 57, "magnetic_order": "none"}, "notes_on_the_results": {"notes": ["Two bands meet at the conduction bottom.", "Two bands meet at the valence top."]}, "run_times": {"this_property": ["r²SCAN single point with band energies, 3 runs (14 atoms, 4×4×4 k-mesh): from 4 s (bands at 1 k-point) to 10 s (bands at 46 k-points) on 4 vCPUs (AMD EPYC), summing to 21 s.", "r²SCAN single point with band energies, 4 runs (14 atoms, 4×4×4 k-mesh): from 9 s (bands at 96 k-points) to 17 s (bands at 320 k-points) on 16 vCPUs (AMD EPYC), summing to 47 s.", "BoltzTraP2, band interpolation and Boltzmann transport (14 atoms, 9 bands, 367 irreducible k-points): 9 s on 4 vCPUs (AMD EPYC).", "Together these used 15 vCPU-minutes."]}}